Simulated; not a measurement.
{"material": "amorphous Al₁O₁.₀₉N₀.₂₇ on monolayer WSe₂", "family": "amorphous insulators on monolayer channels", "design": {"channel": "WSe2", "host": "Al", "guest": null, "share": 0.3, "nitrogen": 0.2}, "what": "one periodic stack of amorphous Al₁O₁.₀₉N₀.₂₇ and monolayer WSe₂, with two interfaces", "formula": "Al64W12H8N18O73Se24", "method": "A stack is periodic, with one perfect trigonal prismatic sheet of 12 formula units between the two faces of a film of the insulator. The film was melted and quenched alone by the learned potential PET-MAD, with every mass set to 25 u, and four hydrogens on each face, which extra anions balance (two H₂O in an oxide). Restraints kept it within 21 Å, the anions apart, and each hydrogen on an anion near its face. That potential, with D3's dispersion, laid the sheet on the film and set the stack's height. Then r²SCAN+rVV10 relaxed its atoms for up to about eight steps at Γ, and r²SCAN at one other k-point lined up the sheet and the film's middle by the potentials at their atoms. The insulator's edges are medians over 6 cells of the glass alone, which PET-MAD quenched and r²SCAN relaxed. They are from PBE0 with 1/ε∞ of exact exchange, in one snapshot of PET-MAD's zero-point and 300 K vibrations. The sheet is cut from the 2H crystal, as r²SCAN+rVV10 relaxes that. Its edges are the free sheet's in HSE06, each moved as spin–orbit coupling moves r²SCAN's. The code is our DFT code, but for the crystal, the spin–orbit shifts and the glass's ε∞, which are VASP's.", "check_against_measurements": {"summary": "This method failed its check, against 20 barriers for holes by photoemission on MoS₂ and WS₂ of one or more layers. A change of insulator was 1.31 eV off (root mean square), where 0.5 was allowed and predicting no change gives 1.28. The values were 1.0 eV off, and the worst, one each of TiO₂ and ZnO, 2.5 eV. Three changes of channel on silica were 0.95 eV off, against 0.57. Six conduction edges by internal photoemission were from 0.4 eV too low to 1.4 eV too high. These figures are from before hydrogen was tethered to the anions in the melt. The channel's gap, which the barrier for electrons subtracts, is unchecked, as are the density, the permittivity and the bonds.", "properties": {}}, "caveats": ["The barriers rest on the dipoles of the film's faces, which the potential and the assumed amount of hydrogen set, and the standard errors leave that out. The potential feels no long-range field, and nothing keeps a film unpolarised. So a stack's barriers are for the film's middle, between faces whose own can differ by 2 eV. An insulator that is grown on a sheet may meet it quite differently, and its screening of the sheet's gap isn't included.", "A stack has a gap if r²SCAN gives it over 0.3 eV at its one k-point. The others are averaged in, and the mean is unsound if they are the majority.", "By our own rule, a cell is partly crystallised if its cations' strongest Bragg peak is over half a perfect crystal's. Glassy ones have 0.15 to 0.4 of it, and some lie between.", "The hybrid's gaps of these glasses can miss those of real films by about 2 eV either way. Silica's is 9.9 eV against a measured 8.9 (Afanas'ev and Stesmans, 2000).", "The quick quench leaves defects in some films, such as molecules of water, or silicon with under four anions."], "this_stack": {"electron_barrier_ev": 1.022, "hole_barrier_ev": 3.14, "r2scan_gap_at_one_k_point_ev": 2.223}, "mean_of_all_stacks": {"electron_barrier_ev": 1.09, "hole_barrier_ev": 3.073, "percent_with_a_gap": 100.0}, "partly_crystallised": false, "strongest_bragg_peak_of_the_cations": 0.255, "closest_pair_across_without_hydrogen": {"atoms": "Se–O", "angstrom": 2.78}, "hydrogens_on_no_anion": 0, "oxygens_with_two_or_more_hydrogens": 0, "quench_ps": 14.7, "structure_from_learned_potential": {"lattice_angstrom": [[11.424, 0.0, 0.0], [-5.712, 9.894, 0.0], [0.0, 0.0, 26.334]], "sites_fractional": [["W", 0.1812, 0.672, 0.069], ["Se", 0.8479, 0.3388, 0.0058], ["Se", 0.848, 0.338, 0.1324], ["W", 0.3498, 0.0052, 0.0691], ["Se", 0.0136, 0.6709, 0.0066], ["Se", 0.0145, 0.6714, 0.1324], ["W", 0.1828, 0.1735, 0.0687], ["Se", 0.8485, 0.8384, 0.0058], ["Se", 0.8475, 0.8391, 0.1327], ["W", 0.3491, 0.5057, 0.0686], ["Se", 0.0145, 0.1718, 0.0058], ["Se", 0.0143, 0.1716, 0.1309], ["W", 0.5155, 0.8391, 0.0693], ["Se", 0.1815, 0.5056, 0.0057], ["Se", 0.182, 0.5054, 0.1315], ["W", 0.5171, 0.339, 0.0677], ["Se", 0.1813, 0.0054, 0.0071], ["Se", 0.1823, 0.0062, 0.1317], ["W", 0.6819, 0.6724, 0.0691], ["Se", 0.3488, 0.3391, 0.005], ["Se", 0.3518, 0.3394, 0.1302], ["W", 0.8464, 0.004, 0.0689], ["Se", 0.5156, 0.6728, 0.0058], ["Se", 0.5142, 0.6713, 0.1323], ["W", 0.6813, 0.1716, 0.069], ["Se", 0.3484, 0.838, 0.0061], ["Se", 0.348, 0.8381, 0.1323], ["W", 0.8471, 0.5046, 0.0693], ["Se", 0.515, 0.1705, 0.0051], ["Se", 0.5152, 0.1727, 0.132], ["W", 0.0132, 0.8374, 0.0695], ["Se", 0.6833, 0.507, 0.0052], ["Se", 0.6804, 0.5047, 0.1322], ["W", 0.0144, 0.3391, 0.0688], ["Se", 0.681, 0.0049, 0.0057], ["Se", 0.6814, 0.0055, 0.1327], ["O", 0.8621, 0.1858, 0.8085], ["Al", 0.2239, 0.3726, 0.7543], ["Al", 0.7098, 0.9557, 0.5528], ["O", 0.1443, 0.3137, 0.6937], ["Al", 0.176, 0.6713, 0.4144], ["N", 0.3727, 0.2821, 0.6482], ["O", 0.1595, 0.8298, 0.9101], ["Al", 0.303, 0.0754, 0.287], ["O", 0.3594, 0.7121, 0.331], ["O", 0.547, 0.4694, 0.5626], ["O", 0.1345, 0.2007, 0.7795], ["O", 0.5644, 0.8252, 0.5238], ["Al", 0.199, 0.2563, 0.6435], ["Al", 0.4554, 0.3231, 0.714], ["Al", 0.3257, 0.6825, 0.8131], ["O", 0.0811, 0.5311, 0.3693], ["O", 0.2221, 0.8127, 0.3738], ["O", 0.3078, 0.4292, 0.4369], ["Al", 0.7214, 0.3545, 0.6675], ["Al", 0.9649, 0.2779, 0.6862], ["O", 0.8412, 0.2791, 0.5168], ["Al", 0.164, 0.6549, 0.5284], ["O", 0.5536, 0.9515, 0.3724], ["O", 0.5014, 0.6365, 0.6054], ["O", 0.6279, 0.4275, 0.6955], ["Al", 0.6765, 0.3826, 0.4336], ["O", 0.0773, 0.5998, 0.4693], ["O", 0.7462, 0.8648, 0.5988], ["O", 0.4806, 0.0966, 0.6483], ["Al", 0.4771, 0.406, 0.3022], ["O", 0.027, 0.3317, 0.443], ["O", 0.8442, 0.4243, 0.439], ["Al", 0.9428, 0.9551, 0.2898], ["O", 0.3515, 0.9111, 0.7603], ["N", 0.1279, 0.6498, 0.2714], ["Al", 0.9521, 0.3902, 0.4013], ["Al", 0.9227, 0.4655, 0.5032], ["O", 0.5763, 0.8349, 0.2801], ["Al", 0.264, 0.8243, 0.6184], ["O", 0.2259, 0.507, 0.7942], ["O", 0.2068, 0.3326, 0.2118], ["O", 0.0839, 0.8672, 0.4392], ["O", 0.8922, 0.7834, 0.2937], ["O", 0.6894, 0.1312, 0.2922], ["Al", 0.2583, 0.7794, 0.3094], ["O", 0.0749, 0.6651, 0.7431], ["O", 0.0124, 0.391, 0.7399], ["Al", 0.0594, 0.9319, 0.6503], ["Al", 0.869, 0.0142, 0.4067], ["O", 0.2578, 0.4031, 0.6047], ["O", 0.2725, 0.0638, 0.3521], ["O", 0.8748, 0.0209, 0.3407], ["O", 0.2935, 0.7955, 0.6803], ["Al", 0.5394, 0.9994, 0.6209], ["N", 0.8407, 0.5411, 0.5415], ["O", 0.1795, 0.6889, 0.8279], ["O", 0.4087, 0.4482, 0.7426], ["Al", 0.9235, 0.6234, 0.7753], ["O", 0.4446, 0.364, 0.3711], ["O", 0.0473, 0.4833, 0.5529], ["Al", 0.6268, 0.0865, 0.4182], ["N", 0.6062, 0.2337, 0.3875], ["O", 0.6126, 0.9762, 0.7643], ["Al", 0.8059, 0.6061, 0.2978], ["Al", 0.6668, 0.4148, 0.5506], ["Al", 0.4587, 0.7742, 0.3863], ["Al", 0.4841, 0.5046, 0.4091], ["Al", 0.1553, 0.4167, 0.5574], ["Al", 0.015, 0.4891, 0.3021], ["O", 0.0153, 0.3205, 0.2852], ["O", 0.5255, 0.0324, 0.4768], ["O", 0.9151, 0.0792, 0.2529], ["Al", 0.9992, 0.9392, 0.4644], ["Al", 0.1228, 0.0324, 0.7717], ["Al", 0.5949, 0.8475, 0.8033], ["Al", 0.9384, 0.6232, 0.6], ["Al", 0.1761, 0.9072, 0.5451], ["O", 0.4112, 0.8786, 0.5816], ["N", 0.659, 0.735, 0.7991], ["N", 0.1164, 0.7291, 0.581], ["Al", 0.4291, 0.2017, 0.3755], ["N", 0.0333, 0.1013, 0.4381], ["Al", 0.9152, 0.1909, 0.4852], ["Al", 0.806, 0.2515, 0.5816], ["Al", 0.1274, 0.8129, 0.8469], ["O", 0.205, 0.979, 0.8168], ["N", 0.0247, 0.9324, 0.5352], ["Al", 0.862, 0.1567, 0.3052], ["Al", 0.7234, 0.2861, 0.329], ["O", 0.9443, 0.9646, 0.7916], ["N", 0.8948, 0.4646, 0.804], ["Al", 0.9489, 0.1195, 0.7785], ["Al", 0.8453, 0.3021, 0.7705], ["O", 0.6357, 0.5462, 0.2957], ["Al", 0.1498, 0.2788, 0.4536], ["N", 0.8372, 0.4622, 0.307], ["Al", 0.71, 0.6883, 0.458], ["O", 0.889, 0.1041, 0.7141], ["O", 0.4641, 0.8124, 0.849], ["O", 0.8244, 0.8497, 0.435], ["O", 0.0764, 0.0929, 0.621], ["O", 0.6578, 0.5311, 0.4269], ["Al", 0.3507, 0.5825, 0.4695], ["Al", 0.616, 0.7778, 0.6442], ["Al", 0.5476, 0.964, 0.3006], ["O", 0.2632, 0.8434, 0.505], ["O", 0.5226, 0.613, 0.474], ["Al", 0.7748, 0.6257, 0.6795], ["Al", 0.7145, 0.0623, 0.7109], ["O", 0.9402, 0.2793, 0.6215], ["O", 0.3769, 0.952, 0.2865], ["Al", 0.3802, 0.0576, 0.795], ["N", 0.7598, 0.2431, 0.7071], ["Al", 0.0376, 0.0982, 0.5532], ["Al", 0.8613, 0.8108, 0.5701], ["N", 0.1213, 0.9431, 0.7147], ["O", 0.2171, 0.9623, 0.618], ["N", 0.3831, 0.4905, 0.2837], ["Al", 0.836, 0.7882, 0.7936], ["N", 0.1127, 0.2634, 0.5228], ["O", 0.8525, 0.2587, 0.3591], ["O", 0.8273, 0.6753, 0.743], ["O", 0.3552, 0.1094, 0.4369], ["O", 0.8705, 0.0532, 0.5301], ["Al", 0.2252, 0.9545, 0.4043], ["Al", 0.4524, 0.1378, 0.492], ["O", 0.7756, 0.0829, 0.4381], ["O", 0.4714, 0.0472, 0.8467], ["O", 0.5909, 0.3089, 0.4937], ["Al", 0.0807, 0.2227, 0.2505], ["Al", 0.1944, 0.8342, 0.7239], ["N", 0.585, 0.9125, 0.6701], ["N", 0.1354, 0.0676, 0.2662], ["Al", 0.4828, 0.6682, 0.3032], ["Al", 0.4293, 0.8622, 0.5035], ["Al", 0.4514, 0.865, 0.7203], ["O", 0.6358, 0.6741, 0.6899], ["O", 0.6803, 0.0761, 0.5815], ["N", 0.3559, 0.7289, 0.4424], ["O", 0.7365, 0.7193, 0.5239], ["O", 0.4476, 0.2385, 0.2919], ["Al", 0.5648, 0.6623, 0.5412], ["Al", 0.541, 0.6273, 0.7483], ["Al", 0.4309, 0.45, 0.6093], ["O", 0.4072, 0.1956, 0.7592], ["O", 0.286, 0.5808, 0.5294], ["Al", 0.0814, 0.5325, 0.7818], ["O", 0.4389, 0.7186, 0.7572], ["N", 0.9038, 0.7629, 0.6307], ["O", 0.9546, 0.742, 0.8247], ["O", 0.3528, 0.1017, 0.5471], ["O", 0.5251, 0.6605, 0.375], ["O", 0.6914, 0.3125, 0.6005], ["Al", 0.37, 0.1311, 0.6156], ["O", 0.8561, 0.5272, 0.6579], ["H", 0.2899, 0.4576, 0.2991], ["H", 0.1215, 0.0435, 0.2281], ["H", 0.1046, 0.6683, 0.2364], ["H", 0.284, 0.407, 0.2302], ["H", 0.8699, 0.4587, 0.8414], ["H", 0.1622, 0.9041, 0.9282], ["H", 0.4864, 0.0972, 0.8777], ["H", 0.4576, 0.8974, 0.8547]]}, "structure_after_r2scan": {"lattice_angstrom": [[11.424, 0.0, 0.0], [-5.712, 9.894, 0.0], [0.0, 0.0, 26.334]], "sites_fractional": [["W", 0.2066, 0.6716, 0.071], ["Se", 0.8732, 0.3378, 0.008], ["Se", 0.8734, 0.3368, 0.1352], ["W", 0.3744, 0.0038, 0.0714], ["Se", 0.0381, 0.6694, 0.0083], ["Se", 0.0398, 0.6708, 0.1348], ["W", 0.208, 0.1731, 0.0715], ["Se", 0.8728, 0.8365, 0.0076], ["Se", 0.8726, 0.8376, 0.135], ["W", 0.3732, 0.5041, 0.0713], ["Se", 0.04, 0.1711, 0.0079], ["Se", 0.0376, 0.1689, 0.1331], ["W", 0.5394, 0.8376, 0.0714], ["Se", 0.2067, 0.5048, 0.0077], ["Se", 0.2068, 0.5057, 0.1344], ["W", 0.5406, 0.3377, 0.0707], ["Se", 0.2071, 0.0057, 0.0093], ["Se", 0.2073, 0.0047, 0.1345], ["W", 0.7066, 0.6709, 0.0714], ["Se", 0.3738, 0.3383, 0.0075], ["Se", 0.3762, 0.3384, 0.1343], ["W", 0.8714, 0.0025, 0.0707], ["Se", 0.54, 0.6711, 0.008], ["Se", 0.5396, 0.6708, 0.135], ["W", 0.707, 0.1704, 0.0713], ["Se", 0.3732, 0.8376, 0.0076], ["Se", 0.3731, 0.8371, 0.1351], ["W", 0.8727, 0.5034, 0.0718], ["Se", 0.5403, 0.1701, 0.0077], ["Se", 0.5406, 0.1713, 0.1347], ["W", 0.0387, 0.8367, 0.0715], ["Se", 0.7077, 0.5049, 0.0079], ["Se", 0.7058, 0.5037, 0.135], ["W", 0.0401, 0.3385, 0.0713], ["Se", 0.7055, 0.0035, 0.0075], ["Se", 0.7063, 0.0036, 0.135], ["O", 0.855, 0.1847, 0.8086], ["Al", 0.219, 0.3716, 0.7552], ["Al", 0.7074, 0.9627, 0.5528], ["O", 0.1386, 0.3163, 0.6948], ["Al", 0.171, 0.6722, 0.4127], ["N", 0.3629, 0.28, 0.649], ["O", 0.1574, 0.8316, 0.9101], ["Al", 0.2957, 0.0751, 0.2857], ["O", 0.3546, 0.7151, 0.3297], ["O", 0.5396, 0.4515, 0.5658], ["O", 0.128, 0.1993, 0.7799], ["O", 0.5617, 0.8362, 0.5221], ["Al", 0.1916, 0.2592, 0.6438], ["Al", 0.4493, 0.3207, 0.7139], ["Al", 0.3168, 0.6817, 0.8134], ["O", 0.0782, 0.5308, 0.3683], ["O", 0.216, 0.8143, 0.3727], ["O", 0.3034, 0.4303, 0.4352], ["Al", 0.7163, 0.3541, 0.6674], ["Al", 0.958, 0.2783, 0.687], ["O", 0.8394, 0.2789, 0.5161], ["Al", 0.1607, 0.6566, 0.5276], ["O", 0.5482, 0.9543, 0.3706], ["O", 0.4989, 0.6367, 0.603], ["O", 0.6213, 0.4263, 0.6951], ["Al", 0.6723, 0.3832, 0.4326], ["O", 0.0748, 0.6021, 0.4683], ["O", 0.7387, 0.8671, 0.5984], ["O", 0.4743, 0.0992, 0.6477], ["Al", 0.4738, 0.4078, 0.3002], ["O", 0.0237, 0.334, 0.4429], ["O", 0.8402, 0.4241, 0.4379], ["Al", 0.9368, 0.9534, 0.2883], ["O", 0.3436, 0.9082, 0.761], ["N", 0.123, 0.6512, 0.2702], ["Al", 0.9483, 0.3899, 0.4], ["Al", 0.9199, 0.4653, 0.502], ["O", 0.5716, 0.8379, 0.2786], ["Al", 0.2579, 0.8243, 0.6183], ["O", 0.2188, 0.506, 0.7946], ["O", 0.2074, 0.3287, 0.212], ["O", 0.0802, 0.8721, 0.4385], ["O", 0.8876, 0.7825, 0.2928], ["O", 0.6855, 0.1331, 0.2905], ["Al", 0.2526, 0.7813, 0.308], ["O", 0.0673, 0.6623, 0.743], ["O", 0.0029, 0.39, 0.7408], ["Al", 0.0528, 0.9319, 0.6502], ["Al", 0.8597, 0.0112, 0.4056], ["O", 0.2554, 0.4084, 0.6058], ["O", 0.2657, 0.0651, 0.3508], ["O", 0.8698, 0.0193, 0.3397], ["O", 0.2867, 0.7956, 0.6803], ["Al", 0.5331, 0.0018, 0.6206], ["N", 0.837, 0.5401, 0.5404], ["O", 0.1695, 0.6855, 0.8284], ["O", 0.4031, 0.4469, 0.7432], ["Al", 0.916, 0.6224, 0.7748], ["O", 0.4404, 0.3666, 0.3691], ["O", 0.0474, 0.4838, 0.5509], ["Al", 0.6219, 0.0895, 0.4163], ["N", 0.6024, 0.2358, 0.3857], ["O", 0.6049, 0.9746, 0.7642], ["Al", 0.8047, 0.605, 0.2966], ["Al", 0.6637, 0.4109, 0.5503], ["Al", 0.4552, 0.7774, 0.3846], ["Al", 0.4798, 0.5066, 0.4067], ["Al", 0.1573, 0.4201, 0.5563], ["Al", 0.0129, 0.4889, 0.3002], ["O", 0.012, 0.3189, 0.2842], ["O", 0.519, 0.0353, 0.4747], ["O", 0.9094, 0.0778, 0.2516], ["Al", 0.9924, 0.9398, 0.4643], ["Al", 0.1139, 0.0296, 0.7719], ["Al", 0.5857, 0.8448, 0.803], ["Al", 0.9321, 0.6233, 0.5991], ["Al", 0.1709, 0.9081, 0.5447], ["O", 0.4053, 0.8805, 0.5818], ["N", 0.6515, 0.7333, 0.7993], ["N", 0.111, 0.729, 0.5805], ["Al", 0.425, 0.2044, 0.3721], ["N", 0.021, 0.1021, 0.4392], ["Al", 0.9105, 0.1889, 0.483], ["Al", 0.8053, 0.2537, 0.5812], ["Al", 0.1188, 0.8111, 0.8475], ["O", 0.1972, 0.9769, 0.8167], ["N", 0.0178, 0.9323, 0.5352], ["Al", 0.8576, 0.1559, 0.3036], ["Al", 0.7218, 0.288, 0.3275], ["O", 0.9364, 0.9632, 0.7917], ["N", 0.886, 0.4638, 0.8045], ["Al", 0.9419, 0.1187, 0.7789], ["Al", 0.8362, 0.3004, 0.7712], ["O", 0.6346, 0.5424, 0.2939], ["Al", 0.1461, 0.2794, 0.453], ["N", 0.8367, 0.4625, 0.3058], ["Al", 0.7036, 0.6861, 0.4588], ["O", 0.8825, 0.1034, 0.7144], ["O", 0.4558, 0.8102, 0.8492], ["O", 0.8172, 0.8477, 0.4354], ["O", 0.0706, 0.0947, 0.6213], ["O", 0.6511, 0.5308, 0.4267], ["Al", 0.3447, 0.583, 0.4672], ["Al", 0.6088, 0.7777, 0.6437], ["Al", 0.5424, 0.967, 0.2986], ["O", 0.2581, 0.8443, 0.5046], ["O", 0.5172, 0.6168, 0.4734], ["Al", 0.7677, 0.6246, 0.6789], ["Al", 0.7077, 0.0611, 0.7109], ["O", 0.9368, 0.2805, 0.6221], ["O", 0.371, 0.9538, 0.2852], ["Al", 0.3733, 0.0556, 0.7957], ["N", 0.7532, 0.242, 0.7074], ["Al", 0.0351, 0.1006, 0.553], ["Al", 0.8533, 0.812, 0.5699], ["N", 0.1122, 0.9398, 0.7149], ["O", 0.2103, 0.9623, 0.6177], ["N", 0.3812, 0.4942, 0.2823], ["Al", 0.8283, 0.7866, 0.7935], ["N", 0.1154, 0.2656, 0.5226], ["O", 0.8475, 0.2565, 0.3585], ["O", 0.8189, 0.6734, 0.7426], ["O", 0.3507, 0.1132, 0.4352], ["O", 0.8681, 0.0574, 0.5304], ["Al", 0.2209, 0.9577, 0.4031], ["Al", 0.4459, 0.1403, 0.4907], ["O", 0.7675, 0.0809, 0.4374], ["O", 0.4639, 0.0457, 0.8478], ["O", 0.5883, 0.3082, 0.4924], ["Al", 0.0768, 0.2201, 0.2495], ["Al", 0.1866, 0.832, 0.7243], ["N", 0.5776, 0.9125, 0.6699], ["N", 0.1287, 0.0653, 0.2653], ["Al", 0.4771, 0.6715, 0.3013], ["Al", 0.4235, 0.8657, 0.5001], ["Al", 0.4439, 0.8638, 0.7203], ["O", 0.6269, 0.6722, 0.6891], ["O", 0.6768, 0.0794, 0.5826], ["N", 0.3516, 0.7318, 0.4408], ["O", 0.7257, 0.7178, 0.5248], ["O", 0.4412, 0.2378, 0.2919], ["Al", 0.5558, 0.6776, 0.539], ["Al", 0.535, 0.6256, 0.7483], ["Al", 0.4275, 0.4488, 0.6092], ["O", 0.4041, 0.1952, 0.7598], ["O", 0.2874, 0.5856, 0.5283], ["Al", 0.0729, 0.5305, 0.7828], ["O", 0.432, 0.718, 0.7577], ["N", 0.8963, 0.7627, 0.6302], ["O", 0.9469, 0.7409, 0.8246], ["O", 0.345, 0.1014, 0.546], ["O", 0.5201, 0.6627, 0.3734], ["O", 0.6905, 0.3123, 0.6004], ["Al", 0.3625, 0.1321, 0.615], ["O", 0.85, 0.5275, 0.6573], ["H", 0.2868, 0.4608, 0.2967], ["H", 0.1151, 0.0411, 0.2273], ["H", 0.0971, 0.6698, 0.2356], ["H", 0.2838, 0.4054, 0.2299], ["H", 0.8588, 0.4595, 0.8415], ["H", 0.1654, 0.9089, 0.9278], ["H", 0.472, 0.0916, 0.8793], ["H", 0.4503, 0.8949, 0.8565]]}, "definitions": "The barrier for holes is the channel's valence edge less the insulator's, and that for electrons is the insulator's conduction edge less the channel's. By our own rule, the glass's valence edge passes over one filled level for every 20 anions, which in oxides usually puts it 0.2 to 0.7 eV under the highest, and with nitrogen can put it further. Its conduction edge passes over up to as many empty levels that are spread over fewer than ten atoms.", "run_times": ["r²SCAN and HSE06 on the channel in our DFT code, 2 runs (3 to 12 atoms): 24 to 45 s each on 16 vCPUs (AMD EPYC, Intel Xeon).", "melt, quench and vibrations of the glass with PET-MAD, 6 runs (130 atoms): 1,934 to 3,005 s each on 4 vCPUs (AMD EPYC).", "r²SCAN relaxation of the glass in our DFT code, 6 runs (130 atoms): 76 to 394 s each on 16 vCPUs (AMD EPYC, Intel Xeon).", "levels of the glass in our DFT code, once with HSE06 and twice with dielectric-dependent PBE0, 6 runs (130 atoms): 138 to 437 s each on 16 vCPUs (AMD EPYC, Intel Xeon).", "melt and quench of the film with PET-MAD, 16 runs (163 atoms): 1,079 to 4,240 s each on 4 vCPUs (AMD EPYC, Intel Xeon).", "relaxation of the sheet on the film with PET-MAD and D3, 16 runs (199 atoms): 601 to 981 s each on 4 vCPUs (AMD EPYC).", "r²SCAN+rVV10 relaxation of the stack in our DFT code, 16 runs (199 atoms): 67 to 233 s each on 16 vCPUs (AMD EPYC, Intel Xeon)."]}